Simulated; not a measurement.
{"formula": "Ba2MgTe3O12", "space_group": "R-3m", "property": "electric field gradients and quadrupole couplings", "method": {"name": "r²SCAN", "program": "dft", "known_error": "In our tests on 74 crystals, 83 quadrupole couplings of various elements lay typically 10% from the measured ones, and within 25% four times in five, though small ones can be far off."}, "notes": ["The gradients are for atoms at rest. Vzz is the tensor's principal value of largest size. A coupling is the size of eQVzz/h, for the isotope's tabulated quadrupole moment Q (Stone, IAEA, INDC(NDS)-0833, 2021). A site's number counts its element's sites in the structure's order.", "Spin–orbit coupling is left out, which can move the gradients at and beside Te. In our tests it moved some heavy elements' by next to nothing, and Bi's in Bi₂Se₃ by over half.", "The remaining notes are on the crystal's structure and ground state.", "The gap in r²SCAN is typically 20 to 30% too narrow, by our tests."], "structure": {"cell": {"a": 7.28, "c": 17.138}, "sites": [["Ba", "6c", 0, 0, 0.3505], ["Mg", "3a", 0, 0, 0], ["Te", "9d", 0.5, 0, 0.5], ["O", "18h", 0.1307, 0.8693, 0.1916], ["O", "18h", 0.1389, 0.8611, 0.9392]], "relaxed_in": "r²SCAN", "starting_structure": "a calculated one from the Alexandria database"}, "values": {"sites": {"Ba": {"Vzz_1e21_V_per_m2": 1.21, "asymmetry": 0.0, "isotope": "137Ba", "quadrupole_coupling_size_MHz": 6.89, "highest_NQR_line_MHz": 3.45}, "Mg": {"Vzz_1e21_V_per_m2": 0.55, "asymmetry": 0.0, "Vzz_axis": "along c", "isotope": "25Mg", "quadrupole_coupling_size_MHz": 2.66, "highest_NQR_line_MHz": 0.797}, "Te": {"Vzz_1e21_V_per_m2": -29.1, "asymmetry": 0.09}, "O1": {"Vzz_1e21_V_per_m2": 11.9, "asymmetry": 0.65, "isotope": "17O", "quadrupole_coupling_size_MHz": 7.39, "highest_NQR_line_MHz": 2.07}, "O2": {"Vzz_1e21_V_per_m2": 13.7, "asymmetry": 0.16, "isotope": "17O", "quadrupole_coupling_size_MHz": 8.51, "highest_NQR_line_MHz": 2.54}}}, "ground_state": {"method": "r²SCAN", "program": "dft", "energy_above_hull_meV_per_atom": 55, "magnetic_order": "none"}, "run_times": {"this_property": ["r²SCAN single point with electric field gradients (18 atoms, 175 k-points): 18 s on 4 vCPUs (AMD EPYC)."]}}